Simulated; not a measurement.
{"material": "Fm-3m Au(111) on I4/mmm Y₂BiO₂(103)", "family": "joints between two conductors", "design": {"substrate": "Y2BiO2", "film": "Au", "fit": 1}, "method": "One abrupt interface between two stoichiometric slabs in vacuum, at 0 K, with the film strained to the substrate. Each crystal was relaxed beforehand in r²SCAN+rVV10 in VASP. The learned potential PET-MAD ranked its faces and endings, and with D3 chose the arrangement, and but for a ferromagnet set the film's thinning and inner displacements and each slab's far face, which DFT holds as they are. r²SCAN+rVV10 in our DFT code (PAW, 480 eV, dipole correction) relaxed up to 6 Å on each side of the interface, and the same atoms of each slab alone, for up to three pairs of endings. The values are those of the pair with the highest work of separation less what its two cuts cost in the potential.", "check_against_measurements": {"summary": "The works were compared with published values for 30 pairs. The 6 pairs of solid elements, whose values rest on estimated surface energies, were 0.27 J/m² off (root mean square), but the 24 of a metal on a carbide, nitride or boride, mostly measured as liquid drops and then raised by 28% (the median by which the solid metals' calculated surface energies exceed their liquids' measured surface tensions), were 1.3 J/m² too high on average, and their differences hardly beat predicting none (1.15 against 1.26 J/m²). The work functions of 41 faces, nearly all of elements, were 0.31 eV off, and 0.11 eV too low on average. Works between other compounds, and the distance, are unchecked. About a fifth of the library was added after this comparison: most of its magnets, ordered alloys and semimetals, every crystal of over 24 atoms, and those with Pr, Nd or a noble gas.", "properties": {"work of separation": {"bar": "missed, with an error in a change of 1.18 J/m², against a bar of 0.45 and 1.44 for predicting no change", "least_change_taken_as_resolved": "1.45 J/m²"}, "contact potential": {"bar": "missed, with an error in a change of 0.41 eV, against a bar of 0.30 and 0.82 for predicting no change", "least_change_taken_as_resolved": "0.45 eV"}}}, "warnings": ["Nothing tests whether the two crystals would react, or whether this interface could be grown. Other faces, endings or oxygen contents can give very different values."], "substrate": {"formula": "Y2BiO2", "space_group": "I4/mmm", "lattice_lengths_A": [3.855, 3.855, 13.401], "face": "(103)", "cells_in_the_ending": 1, "outer_planes_before_relaxing": "O, Y₂Bi at 0.7 Å, O at 1.5 Å, O at 2.9 Å", "bare_work_function_eV": 3.69}, "film": {"formula": "Au", "space_group": "Fm-3m", "lattice_lengths_A": [4.112, 4.112, 4.112], "face": "(111)", "cells_in_the_ending": 1, "outer_planes_before_relaxing": "Au, Au at 2.4 Å", "bare_work_function_eV": 5.2}, "fit": "9 cells of Au(111) on 2 of Y₂BiO₂(103), with [1-32] along [010], in 68.2 Å² and 85 atoms; the film is strained by +4.0% and −0.4% in the plane and −2.4% along its normal", "values": {"work_of_separation_J_per_m2": 1.45, "shortest_distance_across_A": 2.53, "contact_potential_eV": 1.51}, "standard_errors": {}, "definitions": {"work_of_separation_J_per_m2": "The energy to part the interface into two relaxed slabs, with the film still strained.", "shortest_distance_across_A": "The shortest distance between an atom of the substrate and one of the film.", "contact_potential_eV": "The film's work function less the substrate's, on the bare faces that join."}, "search": ["the learned potential PET-MAD, with D3's dispersion, relaxed 32 placings, and has a work of separation of 1.44 J/m² for this one", "Y₂BiO₂ ends, before relaxing and in one cell of its face, in O, Y₂Bi at 0.7 Å, O at 1.5 Å, O at 2.9 Å"], "other_endings": [], "bonding": "shortest distance across 2.53 Å (Au–O, the film's atom first); contacts within 1.17 times their covalent radii and 0.7 Å of both atoms' shortest: Au–Bi 5.9 per nm² at 2.87–3.13 Å, Au–Y 13.2 per nm² at 3.01–3.63 Å", "structure": {"cell_A": [[-7.71, 0.0, 0.0], [-1.928, -8.851, 0.0], [0.0, 0.0, 35.84]], "symbols": "O Y Bi Y O O Y Bi Y O O Y Bi Y O O Y Bi Y O O Y Bi Y O O Y Bi Y O O Y Bi Y O O Y Bi Y O Au Au Au Au Au Au Au Au Au Au Au Au Au Au Au Au Au Au Au Au Au Au Au Au Au Au Au Au Au Au Au Au Au Au Au Au Au Au Au Au Au Au Au Au Au", "substrate_atoms": 40, "positions_from_the_learned_potential_A": [[-5.78, -5.18, 7.1], [-3.86, -4.35, 7.79], [-5.8, -1.41, 7.91], [-5.78, -7.22, 7.97], [-3.86, -6.39, 8.61], [-5.78, -7.57, 10.11], [-3.86, -6.74, 10.85], [-5.78, -3.82, 10.8], [-3.86, -0.84, 10.81], [-7.71, -8.84, 11.53], [-3.86, -1.26, 12.99], [-5.78, -0.43, 13.71], [-5.79, -6.32, 13.67], [-3.86, -3.37, 13.71], [-5.78, -2.52, 14.45], [-3.85, -3.84, 15.85], [-5.76, -3.07, 16.64], [-3.93, -0.05, 16.71], [-3.85, -5.95, 16.58], [-5.77, -5.2, 17.12], [-1.93, -5.18, 7.1], [-7.71, -4.35, 7.79], [-1.94, -1.41, 7.91], [-1.93, -7.22, 7.97], [-7.71, -6.39, 8.61], [-1.93, -7.57, 10.11], [-7.71, -6.74, 10.85], [-1.93, -3.82, 10.8], [-7.71, -0.84, 10.81], [-3.86, -8.84, 11.53], [-7.71, -1.26, 13.0], [-1.93, -0.44, 13.71], [-1.92, -6.33, 13.68], [-7.71, -3.37, 13.73], [-1.93, -2.53, 14.44], [-7.71, -3.8, 15.9], [-1.95, -3.05, 16.62], [-0.14, -0.01, 16.8], [-7.71, -5.92, 16.57], [-1.93, -5.16, 17.13], [-3.55, -4.02, 28.74], [-1.89, -4.34, 26.38], [-3.02, -5.65, 24.07], [-3.48, -3.93, 21.78], [-1.75, -4.31, 19.55], [-4.19, -6.97, 28.74], [-2.53, -7.29, 26.38], [-3.66, -8.6, 24.07], [-4.11, -7.01, 21.72], [-2.42, -7.31, 19.31], [-6.33, -5.0, 28.74], [-4.67, -5.32, 26.38], [-5.8, -6.64, 24.07], [-6.27, -4.98, 21.82], [-4.55, -5.25, 19.56], [-2.91, -1.07, 28.74], [-1.25, -1.39, 26.38], [-2.37, -2.7, 24.07], [-2.79, -1.05, 21.67], [-1.14, -1.44, 19.23], [-6.97, -7.95, 28.74], [-5.32, -8.27, 26.38], [-4.51, -0.74, 24.07], [-6.89, -8.01, 21.75], [-5.19, -8.15, 19.35], [-1.41, -5.98, 28.74], [-7.46, -6.31, 26.38], [-8.58, -7.62, 24.07], [-1.39, -6.03, 21.78], [-7.38, -6.31, 19.57], [-5.69, -2.05, 28.74], [-4.03, -2.37, 26.38], [-5.16, -3.69, 24.07], [-5.57, -1.98, 21.72], [-3.91, -2.35, 19.2], [-0.12, -0.08, 28.74], [-6.17, -0.41, 26.38], [-7.3, -1.72, 24.07], [-0.02, -0.1, 21.69], [-6.02, -0.43, 19.22], [-0.76, -3.03, 28.74], [-6.82, -3.36, 26.38], [-7.94, -4.67, 24.07], [-0.69, -2.97, 21.78], [-6.7, -3.31, 19.5]], "relaxed_positions_A": [[-5.78, -5.18, 7.1], [-3.86, -4.35, 7.79], [-5.8, -1.41, 7.91], [-5.78, -7.22, 7.97], [-3.86, -6.39, 8.61], [-5.78, -7.57, 10.11], [-3.86, -6.74, 10.85], [-5.78, -3.82, 10.8], [-3.86, -0.84, 10.81], [-7.71, -8.84, 11.53], [-3.85, -1.2, 13.0], [-5.78, -0.38, 13.7], [-5.78, -6.17, 13.6], [-3.85, -3.29, 13.76], [-5.78, -2.44, 14.48], [-3.84, -3.76, 15.89], [-5.74, -2.99, 16.69], [-3.99, 0.14, 16.62], [-3.83, -5.88, 16.62], [-5.74, -5.12, 17.13], [-1.93, -5.18, 7.1], [-7.71, -4.35, 7.79], [-1.94, -1.41, 7.91], [-1.93, -7.22, 7.97], [-7.71, -6.39, 8.61], [-1.93, -7.57, 10.11], [-7.71, -6.74, 10.85], [-1.93, -3.82, 10.8], [-7.71, -0.84, 10.81], [-3.86, -8.84, 11.53], [-7.71, -1.19, 13.02], [-1.93, -0.37, 13.7], [-1.92, -6.16, 13.59], [-7.7, -3.28, 13.79], [-1.92, -2.42, 14.49], [-7.7, -3.71, 15.94], [-1.94, -2.97, 16.68], [0.05, 0.06, 16.9], [-7.7, -5.83, 16.66], [-1.92, -5.08, 17.15], [-3.57, -4.06, 28.78], [-1.91, -4.39, 26.42], [-3.03, -5.7, 24.12], [-3.49, -4.0, 21.84], [-1.77, -4.35, 19.57], [-4.21, -7.01, 28.78], [-2.55, -7.34, 26.42], [-3.68, -8.65, 24.12], [-4.15, -7.05, 21.78], [-2.49, -7.33, 19.4], [-6.35, -5.05, 28.78], [-4.69, -5.37, 26.42], [-5.82, -6.68, 24.12], [-6.29, -5.02, 21.87], [-4.56, -5.29, 19.57], [-2.92, -1.11, 28.78], [-1.27, -1.44, 26.42], [-2.39, -2.75, 24.12], [-2.83, -1.08, 21.74], [-1.24, -1.45, 19.32], [-6.99, -8.0, 28.78], [-5.34, -8.32, 26.42], [-4.53, -0.78, 24.12], [-6.92, -8.04, 21.8], [-5.23, -8.22, 19.36], [-1.43, -6.03, 28.78], [-7.48, -6.35, 26.42], [-8.6, -7.67, 24.12], [-1.4, -6.06, 21.84], [-7.4, -6.35, 19.61], [-5.71, -2.1, 28.78], [-4.05, -2.42, 26.42], [-5.18, -3.73, 24.12], [-5.6, -2.03, 21.79], [-3.96, -2.45, 19.33], [-0.14, -0.13, 28.78], [-6.19, -0.45, 26.42], [-7.32, -1.77, 24.12], [-0.05, -0.14, 21.75], [-6.04, -0.51, 19.33], [-0.78, -3.08, 28.78], [-6.84, -3.4, 26.42], [-7.96, -4.72, 24.12], [-0.72, -3.01, 21.83], [-6.77, -3.35, 19.55]], "largest_force_eV_per_A": 0.053}, "run_times": ["structure search with the learned potential PET-MAD and D3 (85 atoms): 108 s on 16 vCPUs (AMD EPYC).", "r²SCAN+rVV10 relaxation of a slab in our DFT code, 3 runs (40 to 85 atoms): 32 to 149 s each on 16 vCPUs (AMD EPYC, Intel Xeon).", "r²SCAN+rVV10 single point of a slab in our DFT code, 3 runs (40 to 85 atoms): 36 to 146 s each on 16 vCPUs (Intel Xeon)."]}